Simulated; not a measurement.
{"material": "amorphous Hf₀.₉B₀.₁O₁.₉₅ on GaN", "family": "amorphous insulators on GaN and silicon carbide", "design": {"channel": "GaN", "host": "Hf", "guest": "B", "share": 0.1, "nitrogen": 0}, "what": "one periodic stack of amorphous Hf₀.₉B₀.₁O₁.₉₅ and GaN(0001), with two interfaces", "formula": "Ga120Hf33B4H18N120O81", "method": "Quenched from the melt with the learned potential PET-MAD, and partly relaxed in r²SCAN with the channel's inner planes held. The barriers use this stack's line-up, HSE06 edges for the channel, and dielectric-dependent PBE0 edges for the vibrating glass. The channel is two mirrored halves, whose backs are capped with hydrogen and face each other across a gap.", "check_against_measurements": {"summary": "Barriers for holes were compared with 18 photoemission values from three groups, mostly of simple oxides on GaN. A change of insulator within one group's values was 0.63 eV off, against 1.03 eV for predicting no change, but among the metal oxides alone it was hardly better than predicting no change. Barriers for electrons failed the same check (1.6 eV off, no better than no change), and oxynitrides, the interface's own dipole and the other properties are unchecked.", "properties": {"barrier for holes": {"bar": "missed, with an error in a change of 0.63 eV, where 0.5 was allowed and predicting no change gives 1.03", "least_change_taken_as_resolved": "0.65 eV"}}, "failed": {"barrier for electrons": "an error in a change of 1.63 eV, against a bar of 0.50 and 1.60 for predicting no change"}}, "known_limit": "Against 12 measured cases on GaN and SiC, ten of this method's conduction edges were within about 0.8 eV, as often high as low. MgO's was about 3 eV too low, and that of an oxide of Al and Ti 1.5 eV too high. So a change in the barrier for electrons between insulators was no better than predicting none.", "caveats": ["By our own rule, a cell is partly crystallised if its cations' strongest Bragg peak is over half a perfect crystal's. Glassy ones have 0.15 to 0.4 of it, and some lie between.", "The hybrid's gaps of these glasses can miss those of real films by about 2 eV either way. Silica's is 9.9 eV against a measured 8.9 (Afanas'ev and Stesmans, 2000), and MgO's barriers on GaN are 2.3 eV for holes and 0.1 for electrons, against a measured 1.2 and 2.8 (Supardan and colleagues, 2019)."], "against_photoemission": "This very pair wasn't compared. In the check's HfO₂ on GaN, the barrier for holes is 0.31 eV above the median of 2 series of measurements (whose values span 1.3 eV). This design may miss by another amount.", "quench_ps": 13.8, "partly_crystallised": false, "strongest_bragg_peak_of_the_cations": 0.211, "barriers_ev": {"electrons": 2.393, "holes": 0.726}, "r2scan_gap_at_one_k_point_ev": 2.338, "largest_force_left_ev_angstrom": 0.063, "structure_from_learned_potential": {"lattice_angstrom": [[9.567, 5.524, 0.0], [-9.567, 5.524, 0.0], [0.0, 0.0, 44.296]], "sites_fractional": [["Ga", 0.9983, 0.5022, 0.6341], ["Ga", 0.1702, 0.8328, 0.6326], ["Ga", 0.9963, 0.9959, 0.6314], ["Ga", 0.1676, 0.3364, 0.6291], ["Ga", 0.3277, 0.6645, 0.6348], ["Ga", 0.327, 0.1657, 0.6341], ["Ga", 0.5016, 0.4995, 0.6339], ["Ga", 0.6673, 0.8327, 0.6341], ["Ga", 0.4993, 0.0002, 0.6263], ["Ga", 0.6693, 0.3332, 0.6353], ["Ga", 0.8291, 0.6599, 0.6336], ["Ga", 0.8439, 0.1705, 0.6351], ["N", 0.1657, 0.6649, 0.6183], ["N", 0.3345, 0.0034, 0.6178], ["N", 0.1626, 0.1642, 0.6175], ["N", 0.3384, 0.5049, 0.6184], ["N", 0.4973, 0.8309, 0.6203], ["N", 0.4992, 0.3299, 0.6204], ["N", 0.6652, 0.6658, 0.6186], ["N", 0.8308, 0.0004, 0.6185], ["N", 0.6711, 0.1663, 0.6206], ["N", 0.8311, 0.4973, 0.6184], ["N", 0.9995, 0.8288, 0.6196], ["N", 0.0011, 0.3389, 0.6178], ["Ga", 0.1663, 0.6655, 0.5748], ["Ga", 0.332, 0.0006, 0.5737], ["Ga", 0.1662, 0.166, 0.574], ["Ga", 0.335, 0.5014, 0.5746], ["Ga", 0.4995, 0.8308, 0.5746], ["Ga", 0.5001, 0.3329, 0.5757], ["Ga", 0.6665, 0.6662, 0.5749], ["Ga", 0.8328, 0.0005, 0.5748], ["Ga", 0.6696, 0.1689, 0.5748], ["Ga", 0.8335, 0.5, 0.5749], ["Ga", 0.9995, 0.832, 0.575], ["Ga", 0.9997, 0.3345, 0.5744], ["N", 0.0, 0.5, 0.5603], ["N", 0.1667, 0.8333, 0.5603], ["N", 0.0, 0.0, 0.5603], ["N", 0.1667, 0.3333, 0.5603], ["N", 0.3333, 0.6667, 0.5603], ["N", 0.3333, 0.1667, 0.5603], ["N", 0.5, 0.5, 0.5603], ["N", 0.6667, 0.8333, 0.5603], ["N", 0.5, 0.0, 0.5603], ["N", 0.6667, 0.3333, 0.5603], ["N", 0.8333, 0.6667, 0.5603], ["N", 0.8333, 0.1667, 0.5603], ["Ga", 0.0, 0.5, 0.5161], ["Ga", 0.1667, 0.8333, 0.5161], ["Ga", 0.0, 0.0, 0.5161], ["Ga", 0.1667, 0.3333, 0.5161], ["Ga", 0.3333, 0.6667, 0.5161], ["Ga", 0.3333, 0.1667, 0.5161], ["Ga", 0.5, 0.5, 0.5161], ["Ga", 0.6667, 0.8333, 0.5161], ["Ga", 0.5, 0.0, 0.5161], ["Ga", 0.6667, 0.3333, 0.5161], ["Ga", 0.8333, 0.6667, 0.5161], ["Ga", 0.8333, 0.1667, 0.5161], ["N", 0.1667, 0.6667, 0.5017], ["N", 0.3333, 1.0, 0.5017], ["N", 0.1667, 0.1667, 0.5017], ["N", 0.3333, 0.5, 0.5017], ["N", 0.5, 0.8333, 0.5017], ["N", 0.5, 0.3333, 0.5017], ["N", 0.6667, 0.6667, 0.5017], ["N", 0.8333, 1.0, 0.5017], ["N", 0.6667, 0.1667, 0.5017], ["N", 0.8333, 0.5, 0.5017], ["N", 0.0, 0.8333, 0.5017], ["N", 1.0, 0.3333, 0.5017], ["Ga", 0.1667, 0.6667, 0.4575], ["Ga", 0.3333, 1.0, 0.4575], ["Ga", 0.1667, 0.1667, 0.4575], ["Ga", 0.3333, 0.5, 0.4575], ["Ga", 0.5, 0.8333, 0.4575], ["Ga", 0.5, 0.3333, 0.4575], ["Ga", 0.6667, 0.6667, 0.4575], ["Ga", 0.8333, 1.0, 0.4575], ["Ga", 0.6667, 0.1667, 0.4575], ["Ga", 0.8333, 0.5, 0.4575], ["Ga", 0.0, 0.8333, 0.4575], ["Ga", 1.0, 0.3333, 0.4575], ["N", 0.0, 0.5, 0.4431], ["N", 0.1667, 0.8333, 0.4431], ["N", 0.0, 0.0, 0.4431], ["N", 0.1667, 0.3333, 0.4431], ["N", 0.3333, 0.6667, 0.4431], ["N", 0.3333, 0.1667, 0.4431], ["N", 0.5, 0.5, 0.4431], ["N", 0.6667, 0.8333, 0.4431], ["N", 0.5, 0.0, 0.4431], ["N", 0.6667, 0.3333, 0.4431], ["N", 0.8333, 0.6667, 0.4431], ["N", 0.8333, 0.1667, 0.4431], ["Ga", 0.0, 0.5, 0.3989], ["Ga", 0.1667, 0.8333, 0.3989], ["Ga", 0.0, 0.0, 0.3989], ["Ga", 0.1667, 0.3333, 0.3989], ["Ga", 0.3333, 0.6667, 0.3989], ["Ga", 0.3333, 0.1667, 0.3989], ["Ga", 0.5, 0.5, 0.3989], ["Ga", 0.6667, 0.8333, 0.3989], ["Ga", 0.5, 0.0, 0.3989], ["Ga", 0.6667, 0.3333, 0.3989], ["Ga", 0.8333, 0.6667, 0.3989], ["Ga", 0.8333, 0.1667, 0.3989], ["N", 0.1667, 0.6667, 0.3844], ["N", 0.3333, 1.0, 0.3844], ["N", 0.1667, 0.1667, 0.3844], ["N", 0.3333, 0.5, 0.3844], ["N", 0.5, 0.8333, 0.3844], ["N", 0.5, 0.3333, 0.3844], ["N", 0.6667, 0.6667, 0.3844], ["N", 0.8333, 1.0, 0.3844], ["N", 0.6667, 0.1667, 0.3844], ["N", 0.8333, 0.5, 0.3844], ["N", 0.0, 0.8333, 0.3844], ["N", 1.0, 0.3333, 0.3844], ["H", 0.3333, 1.0, 0.3614], ["H", 0.1667, 0.1667, 0.3614], ["H", 0.3333, 0.5, 0.3614], ["H", 0.5, 0.8333, 0.3614], ["H", 0.6667, 0.6667, 0.3614], ["H", 0.6667, 0.1667, 0.3614], ["H", 0.8333, 0.5, 0.3614], ["H", 0.0, 0.8333, 0.3614], ["H", 1.0, 0.3333, 0.3614], ["Ga", 0.998, 0.4985, 0.0024], ["Ga", 0.167, 0.8334, 0.0045], ["Ga", 0.0017, 0.0026, 0.9987], ["Ga", 0.1732, 0.3381, 0.9978], ["Ga", 0.3321, 0.6679, 0.0019], ["Ga", 0.3319, 0.162, 0.0], ["Ga", 0.5027, 0.5015, 0.0028], ["Ga", 0.6656, 0.8312, 0.0008], ["Ga", 0.5014, 0.998, 0.9996], ["Ga", 0.6707, 0.3335, 0.0004], ["Ga", 0.8256, 0.6627, 0.9987], ["Ga", 0.8416, 0.1709, 0.9972], ["N", 0.1643, 0.6646, 0.0163], ["N", 0.337, 0.0002, 0.0157], ["N", 0.1684, 0.1684, 0.0136], ["N", 0.3352, 0.5017, 0.0146], ["N", 0.4996, 0.8339, 0.0153], ["N", 0.5003, 0.33, 0.0138], ["N", 0.6669, 0.6675, 0.0161], ["N", 0.8351, 0.0016, 0.0128], ["N", 0.6713, 0.1654, 0.0133], ["N", 0.8319, 0.5009, 0.0148], ["N", 0.9943, 0.832, 0.0135], ["N", 0.0059, 0.3349, 0.0143], ["Ga", 0.1665, 0.6659, 0.0598], ["Ga", 0.335, 0.0008, 0.0593], ["Ga", 0.1669, 0.1671, 0.058], ["Ga", 0.3328, 0.4996, 0.0588], ["Ga", 0.5002, 0.8338, 0.0589], ["Ga", 0.5001, 0.3323, 0.0585], ["Ga", 0.6673, 0.6672, 0.0593], ["Ga", 0.8339, 0.0008, 0.0577], ["Ga", 0.6678, 0.1662, 0.0579], ["Ga", 0.8329, 0.5006, 0.0588], ["Ga", 0.9978, 0.8331, 0.0583], ["Ga", 0.0009, 0.3328, 0.0583], ["N", 0.0, 0.5, 0.0731], ["N", 0.1667, 0.8333, 0.0731], ["N", 0.0, 0.0, 0.0731], ["N", 0.1667, 0.3333, 0.0731], ["N", 0.3333, 0.6667, 0.0731], ["N", 0.3333, 0.1667, 0.0731], ["N", 0.5, 0.5, 0.0731], ["N", 0.6667, 0.8333, 0.0731], ["N", 0.5, 0.0, 0.0731], ["N", 0.6667, 0.3333, 0.0731], ["N", 0.8333, 0.6667, 0.0731], ["N", 0.8333, 0.1667, 0.0731], ["Ga", 0.0, 0.5, 0.1173], ["Ga", 0.1667, 0.8333, 0.1173], ["Ga", 0.0, 0.0, 0.1173], ["Ga", 0.1667, 0.3333, 0.1173], ["Ga", 0.3333, 0.6667, 0.1173], ["Ga", 0.3333, 0.1667, 0.1173], ["Ga", 0.5, 0.5, 0.1173], ["Ga", 0.6667, 0.8333, 0.1173], ["Ga", 0.5, 0.0, 0.1173], ["Ga", 0.6667, 0.3333, 0.1173], ["Ga", 0.8333, 0.6667, 0.1173], ["Ga", 0.8333, 0.1667, 0.1173], ["N", 0.1667, 0.6667, 0.1317], ["N", 0.3333, 1.0, 0.1317], ["N", 0.1667, 0.1667, 0.1317], ["N", 0.3333, 0.5, 0.1317], ["N", 0.5, 0.8333, 0.1317], ["N", 0.5, 0.3333, 0.1317], ["N", 0.6667, 0.6667, 0.1317], ["N", 0.8333, 1.0, 0.1317], ["N", 0.6667, 0.1667, 0.1317], ["N", 0.8333, 0.5, 0.1317], ["N", 0.0, 0.8333, 0.1317], ["N", 1.0, 0.3333, 0.1317], ["Ga", 0.1667, 0.6667, 0.1759], ["Ga", 0.3333, 1.0, 0.1759], ["Ga", 0.1667, 0.1667, 0.1759], ["Ga", 0.3333, 0.5, 0.1759], ["Ga", 0.5, 0.8333, 0.1759], ["Ga", 0.5, 0.3333, 0.1759], ["Ga", 0.6667, 0.6667, 0.1759], ["Ga", 0.8333, 1.0, 0.1759], ["Ga", 0.6667, 0.1667, 0.1759], ["Ga", 0.8333, 0.5, 0.1759], ["Ga", 0.0, 0.8333, 0.1759], ["Ga", 1.0, 0.3333, 0.1759], ["N", 0.0, 0.5, 0.1903], ["N", 0.1667, 0.8333, 0.1903], ["N", 0.0, 0.0, 0.1903], ["N", 0.1667, 0.3333, 0.1903], ["N", 0.3333, 0.6667, 0.1903], ["N", 0.3333, 0.1667, 0.1903], ["N", 0.5, 0.5, 0.1903], ["N", 0.6667, 0.8333, 0.1903], ["N", 0.5, 0.0, 0.1903], ["N", 0.6667, 0.3333, 0.1903], ["N", 0.8333, 0.6667, 0.1903], ["N", 0.8333, 0.1667, 0.1903], ["Ga", 0.0, 0.5, 0.2345], ["Ga", 0.1667, 0.8333, 0.2345], ["Ga", 0.0, 0.0, 0.2345], ["Ga", 0.1667, 0.3333, 0.2345], ["Ga", 0.3333, 0.6667, 0.2345], ["Ga", 0.3333, 0.1667, 0.2345], ["Ga", 0.5, 0.5, 0.2345], ["Ga", 0.6667, 0.8333, 0.2345], ["Ga", 0.5, 0.0, 0.2345], ["Ga", 0.6667, 0.3333, 0.2345], ["Ga", 0.8333, 0.6667, 0.2345], ["Ga", 0.8333, 0.1667, 0.2345], ["N", 0.1667, 0.6667, 0.249], ["N", 0.3333, 1.0, 0.249], ["N", 0.1667, 0.1667, 0.249], ["N", 0.3333, 0.5, 0.249], ["N", 0.5, 0.8333, 0.249], ["N", 0.5, 0.3333, 0.249], ["N", 0.6667, 0.6667, 0.249], ["N", 0.8333, 1.0, 0.249], ["N", 0.6667, 0.1667, 0.249], ["N", 0.8333, 0.5, 0.249], ["N", 0.0, 0.8333, 0.249], ["N", 1.0, 0.3333, 0.249], ["H", 0.3333, 1.0, 0.272], ["H", 0.1667, 0.1667, 0.272], ["H", 0.3333, 0.5, 0.272], ["H", 0.5, 0.8333, 0.272], ["H", 0.6667, 0.6667, 0.272], ["H", 0.6667, 0.1667, 0.272], ["H", 0.8333, 0.5, 0.272], ["H", 0.0, 0.8333, 0.272], ["H", 1.0, 0.3333, 0.272], ["O", 0.303, 0.6375, 0.6769], ["O", 0.477, 0.6992, 0.7836], ["O", 0.6646, 0.0715, 0.8334], ["Hf", 0.2713, 0.3869, 0.8269], ["O", 0.9144, 0.1564, 0.8491], ["Hf", 0.9742, 0.6485, 0.8767], ["O", 0.6802, 0.3193, 0.9582], ["O", 0.9958, 0.8262, 0.8558], ["Hf", 0.1529, 0.9683, 0.9337], ["O", 0.1238, 0.045, 0.895], ["O", 0.5035, 0.9944, 0.9565], ["O", 0.6095, 0.91, 0.8993], ["Hf", 0.8587, 0.3665, 0.9268], ["O", 0.7967, 0.4688, 0.8982], ["Hf", 0.6601, 0.4723, 0.7041], ["O", 0.0886, 0.3494, 0.8053], ["Hf", 0.6184, 0.4502, 0.8783], ["O", 0.9277, 0.2666, 0.9016], ["Hf", 0.8339, 0.7327, 0.8183], ["O", 0.7971, 0.4534, 0.7307], ["Hf", 0.3598, 0.2445, 0.7627], ["O", 0.2106, 0.2956, 0.902], ["O", 0.1707, 0.1965, 0.8448], ["O", 0.0385, 0.7848, 0.7103], ["O", 0.2231, 0.8387, 0.6718], ["O", 0.6367, 0.8084, 0.9605], ["O", 0.5323, 0.2516, 0.8595], ["Hf", 0.8724, 0.5031, 0.7787], ["O", 0.6901, 0.6521, 0.7262], ["O", 0.3457, 0.036, 0.9049], ["O", 0.669, 0.1861, 0.9077], ["O", 0.2778, 0.1267, 0.6737], ["O", 0.235, 0.5654, 0.7706], ["O", 0.4584, 0.3069, 0.9124], ["Hf", 0.1114, 0.3608, 0.7586], ["Hf", 0.9821, 0.0132, 0.8575], ["Hf", 0.0266, 0.1851, 0.9265], ["O", 0.4205, 0.6088, 0.7364], ["O", 0.3282, 0.1244, 0.9586], ["O", 0.515, 0.403, 0.7388], ["Hf", 0.2335, 0.9826, 0.7047], ["O", 0.1609, 0.83, 0.9632], ["Hf", 0.4858, 0.0949, 0.8306], ["O", 0.7206, 0.778, 0.7886], ["O", 0.2416, 0.3248, 0.7261], ["O", 0.3018, 0.8464, 0.7275], ["Hf", 0.5828, 0.5907, 0.7663], ["Hf", 0.3375, 0.4924, 0.6982], ["O", 0.5172, 0.5061, 0.9608], ["Hf", 0.6251, 0.8704, 0.812], ["O", 0.3887, 0.115, 0.7327], ["Hf", 0.0036, 0.9963, 0.7672], ["O", 0.3568, 0.8995, 0.8074], ["O", 0.908, 0.3353, 0.7642], ["Hf", 0.3138, 0.1961, 0.8751], ["B", 0.3632, 0.932, 0.892], ["O", 0.9071, 0.2114, 0.6743], ["O", 0.9825, 0.6765, 0.8067], ["Hf", 0.516, 0.1717, 0.9353], ["Hf", 0.8141, 0.8146, 0.6985], ["O", 0.2358, 0.508, 0.8516], ["Hf", 0.3909, 0.9737, 0.7639], ["Hf", 0.7578, 0.066, 0.7465], ["O", 0.4906, 0.7537, 0.8416], ["Hf", 0.877, 0.3407, 0.7066], ["O", 0.8261, 0.9388, 0.7335], ["Hf", 0.7535, 0.0866, 0.8817], ["O", 0.7935, 0.6423, 0.6746], ["O", 0.4685, 0.1719, 0.7893], ["O", 0.89, 0.0253, 0.898], ["O", 0.0419, 0.6452, 0.7484], ["O", 0.1077, 0.0454, 0.725], ["O", 0.6754, 0.8283, 0.675], ["O", 0.1087, 0.4692, 0.7181], ["O", 0.4079, 0.4223, 0.7903], ["O", 0.8906, 0.2083, 0.9566], ["B", 0.3701, 0.6305, 0.7638], ["O", 0.6952, 0.3442, 0.6763], ["O", 0.6165, 0.5731, 0.9143], ["O", 0.9899, 0.5071, 0.9605], ["O", 0.583, 0.9762, 0.772], ["O", 0.769, 0.5945, 0.8531], ["O", 0.1937, 0.3382, 0.67], ["O", 0.494, 0.4855, 0.6765], ["O", 0.0308, 0.0275, 0.9557], ["O", 0.319, 0.8104, 0.9087], ["O", 0.9913, 0.5234, 0.6755], ["O", 0.937, 0.7901, 0.7569], ["Hf", 0.5018, 0.816, 0.9346], ["O", 0.9663, 0.2054, 0.7288], ["Hf", 0.8837, 0.2396, 0.8125], ["Hf", 0.1459, 0.6691, 0.9376], ["O", 0.1608, 0.7202, 0.8538], ["O", 0.0075, 0.9407, 0.8105], ["O", 0.9748, 0.9844, 0.6731], ["O", 0.2012, 0.9624, 0.7757], ["O", 0.2037, 0.3495, 0.9561], ["Hf", 0.1579, 0.8654, 0.8194], ["B", 0.6476, 0.5791, 0.9447], ["B", 0.0058, 0.7428, 0.7403], ["O", 0.0504, 0.7715, 0.9133], ["O", 0.7064, 0.164, 0.7182], ["O", 0.1617, 0.1993, 0.7752], ["O", 0.3141, 0.6797, 0.9605], ["O", 0.39, 0.6218, 0.9078], ["O", 0.0534, 0.5413, 0.9032], ["Hf", 0.0711, 0.1724, 0.696], ["O", 0.7796, 0.8762, 0.8413], ["O", 0.8639, 0.0758, 0.7856], ["O", 0.7732, 0.6318, 0.958], ["O", 0.4237, 0.41, 0.8607], ["Hf", 0.33, 0.6935, 0.8674], ["Hf", 0.3709, 0.444, 0.9241], ["Hf", 0.1518, 0.6655, 0.704], ["O", 0.2843, 0.0474, 0.8427], ["O", 0.8274, 0.3814, 0.8157], ["O", 0.7188, 0.5469, 0.7884], ["O", 0.4262, 0.9413, 0.8661]]}, "structure_after_r2scan": {"lattice_angstrom": [[9.567, 5.524, 0.0], [-9.567, 5.524, 0.0], [0.0, 0.0, 44.296]], "sites_fractional": [["Ga", 0.9989, 0.5037, 0.6338], ["Ga", 0.1705, 0.8325, 0.633], ["Ga", 0.9969, 0.9963, 0.6317], ["Ga", 0.1679, 0.3365, 0.6296], ["Ga", 0.3275, 0.6639, 0.6356], ["Ga", 0.3272, 0.1651, 0.6342], ["Ga", 0.5026, 0.4994, 0.6335], ["Ga", 0.668, 0.8325, 0.6344], ["Ga", 0.4997, 0.0001, 0.6272], ["Ga", 0.6701, 0.3342, 0.6349], ["Ga", 0.8301, 0.6612, 0.6341], ["Ga", 0.8441, 0.1703, 0.6347], ["N", 0.1673, 0.6658, 0.6184], ["N", 0.3347, 0.0028, 0.618], ["N", 0.1629, 0.1647, 0.6176], ["N", 0.3387, 0.5049, 0.6187], ["N", 0.4974, 0.8305, 0.6206], ["N", 0.4994, 0.3295, 0.6202], ["N", 0.6663, 0.6662, 0.6186], ["N", 0.8313, 0.0001, 0.6185], ["N", 0.6713, 0.1665, 0.6205], ["N", 0.8316, 0.4987, 0.6183], ["N", 0.0003, 0.8294, 0.6197], ["N", 0.002, 0.3396, 0.6178], ["Ga", 0.1666, 0.6658, 0.575], ["Ga", 0.3321, 0.0006, 0.5741], ["Ga", 0.1661, 0.1661, 0.5743], ["Ga", 0.3349, 0.5016, 0.5749], ["Ga", 0.4995, 0.8308, 0.575], ["Ga", 0.5, 0.3328, 0.5757], ["Ga", 0.6668, 0.6664, 0.5751], ["Ga", 0.8329, 0.0003, 0.5749], ["Ga", 0.6693, 0.1687, 0.575], ["Ga", 0.8335, 0.5004, 0.5749], ["Ga", 0.9995, 0.832, 0.5753], ["Ga", 0.0001, 0.3348, 0.5745], ["N", 0.0, 0.5, 0.5603], ["N", 0.1667, 0.8333, 0.5603], ["N", 0.0, 0.0, 0.5603], ["N", 0.1667, 0.3333, 0.5603], ["N", 0.3333, 0.6667, 0.5603], ["N", 0.3333, 0.1667, 0.5603], ["N", 0.5, 0.5, 0.5603], ["N", 0.6667, 0.8333, 0.5603], ["N", 0.5, 0.0, 0.5603], ["N", 0.6667, 0.3333, 0.5603], ["N", 0.8333, 0.6667, 0.5603], ["N", 0.8333, 0.1667, 0.5603], ["Ga", 0.0, 0.5, 0.5161], ["Ga", 0.1667, 0.8333, 0.5161], ["Ga", 0.0, 0.0, 0.5161], ["Ga", 0.1667, 0.3333, 0.5161], ["Ga", 0.3333, 0.6667, 0.5161], ["Ga", 0.3333, 0.1667, 0.5161], ["Ga", 0.5, 0.5, 0.5161], ["Ga", 0.6667, 0.8333, 0.5161], ["Ga", 0.5, 0.0, 0.5161], ["Ga", 0.6667, 0.3333, 0.5161], ["Ga", 0.8333, 0.6667, 0.5161], ["Ga", 0.8333, 0.1667, 0.5161], ["N", 0.1667, 0.6667, 0.5017], ["N", 0.3333, 1.0, 0.5017], ["N", 0.1667, 0.1667, 0.5017], ["N", 0.3333, 0.5, 0.5017], ["N", 0.5, 0.8333, 0.5017], ["N", 0.5, 0.3333, 0.5017], ["N", 0.6667, 0.6667, 0.5017], ["N", 0.8333, 1.0, 0.5017], ["N", 0.6667, 0.1667, 0.5017], ["N", 0.8333, 0.5, 0.5017], ["N", 0.0, 0.8333, 0.5017], ["N", 1.0, 0.3333, 0.5017], ["Ga", 0.1667, 0.6667, 0.4575], ["Ga", 0.3333, 1.0, 0.4575], ["Ga", 0.1667, 0.1667, 0.4575], ["Ga", 0.3333, 0.5, 0.4575], ["Ga", 0.5, 0.8333, 0.4575], ["Ga", 0.5, 0.3333, 0.4575], ["Ga", 0.6667, 0.6667, 0.4575], ["Ga", 0.8333, 1.0, 0.4575], ["Ga", 0.6667, 0.1667, 0.4575], ["Ga", 0.8333, 0.5, 0.4575], ["Ga", 0.0, 0.8333, 0.4575], ["Ga", 1.0, 0.3333, 0.4575], ["N", 0.0, 0.5, 0.4431], ["N", 0.1667, 0.8333, 0.4431], ["N", 0.0, 0.0, 0.4431], ["N", 0.1667, 0.3333, 0.4431], ["N", 0.3333, 0.6667, 0.4431], ["N", 0.3333, 0.1667, 0.4431], ["N", 0.5, 0.5, 0.4431], ["N", 0.6667, 0.8333, 0.4431], ["N", 0.5, 0.0, 0.4431], ["N", 0.6667, 0.3333, 0.4431], ["N", 0.8333, 0.6667, 0.4431], ["N", 0.8333, 0.1667, 0.4431], ["Ga", 0.0, 0.5, 0.3989], ["Ga", 0.1667, 0.8333, 0.3989], ["Ga", 0.0, 0.0, 0.3989], ["Ga", 0.1667, 0.3333, 0.3989], ["Ga", 0.3333, 0.6667, 0.3989], ["Ga", 0.3333, 0.1667, 0.3989], ["Ga", 0.5, 0.5, 0.3989], ["Ga", 0.6667, 0.8333, 0.3989], ["Ga", 0.5, 0.0, 0.3989], ["Ga", 0.6667, 0.3333, 0.3989], ["Ga", 0.8333, 0.6667, 0.3989], ["Ga", 0.8333, 0.1667, 0.3989], ["N", 0.1667, 0.6667, 0.3844], ["N", 0.3333, 1.0, 0.3844], ["N", 0.1667, 0.1667, 0.3844], ["N", 0.3333, 0.5, 0.3844], ["N", 0.5, 0.8333, 0.3844], ["N", 0.5, 0.3333, 0.3844], ["N", 0.6667, 0.6667, 0.3844], ["N", 0.8333, 1.0, 0.3844], ["N", 0.6667, 0.1667, 0.3844], ["N", 0.8333, 0.5, 0.3844], ["N", 0.0, 0.8333, 0.3844], ["N", 1.0, 0.3333, 0.3844], ["H", 0.3333, 1.0, 0.3614], ["H", 0.1667, 0.1667, 0.3614], ["H", 0.3333, 0.5, 0.3614], ["H", 0.5, 0.8333, 0.3614], ["H", 0.6667, 0.6667, 0.3614], ["H", 0.6667, 0.1667, 0.3614], ["H", 0.8333, 0.5, 0.3614], ["H", 0.0, 0.8333, 0.3614], ["H", 1.0, 0.3333, 0.3614], ["Ga", 0.9971, 0.4986, 0.0022], ["Ga", 0.1656, 0.8332, 0.0044], ["Ga", 0.0005, 0.0026, 0.9986], ["Ga", 0.172, 0.3378, 0.9978], ["Ga", 0.3308, 0.6678, 0.0017], ["Ga", 0.3305, 0.1619, 0.0], ["Ga", 0.5015, 0.5017, 0.0028], ["Ga", 0.6648, 0.8317, 0.0007], ["Ga", 0.5002, 0.9984, 0.9994], ["Ga", 0.6692, 0.3334, 0.0003], ["Ga", 0.824, 0.6627, 0.9986], ["Ga", 0.8407, 0.1712, 0.997], ["N", 0.1633, 0.6646, 0.0163], ["N", 0.3357, 0.9999, 0.0156], ["N", 0.1673, 0.1684, 0.0137], ["N", 0.3342, 0.502, 0.0147], ["N", 0.4985, 0.8341, 0.0152], ["N", 0.4992, 0.3303, 0.0139], ["N", 0.666, 0.6678, 0.0162], ["N", 0.8343, 0.0019, 0.0129], ["N", 0.6704, 0.1657, 0.0133], ["N", 0.8309, 0.5011, 0.0148], ["N", 0.9931, 0.832, 0.0136], ["N", 0.005, 0.3352, 0.0143], ["Ga", 0.1663, 0.6659, 0.0596], ["Ga", 0.3349, 0.0007, 0.0591], ["Ga", 0.1667, 0.1672, 0.058], ["Ga", 0.3326, 0.4997, 0.0586], ["Ga", 0.4999, 0.8339, 0.0587], ["Ga", 0.4999, 0.3323, 0.0584], ["Ga", 0.6672, 0.6674, 0.0592], ["Ga", 0.8338, 0.0009, 0.0576], ["Ga", 0.6677, 0.1661, 0.0578], ["Ga", 0.8328, 0.5006, 0.0587], ["Ga", 0.9974, 0.8331, 0.0582], ["Ga", 0.0009, 0.3329, 0.0581], ["N", 0.0, 0.5, 0.0731], ["N", 0.1667, 0.8333, 0.0731], ["N", 0.0, 0.0, 0.0731], ["N", 0.1667, 0.3333, 0.0731], ["N", 0.3333, 0.6667, 0.0731], ["N", 0.3333, 0.1667, 0.0731], ["N", 0.5, 0.5, 0.0731], ["N", 0.6667, 0.8333, 0.0731], ["N", 0.5, 0.0, 0.0731], ["N", 0.6667, 0.3333, 0.0731], ["N", 0.8333, 0.6667, 0.0731], ["N", 0.8333, 0.1667, 0.0731], ["Ga", 0.0, 0.5, 0.1173], ["Ga", 0.1667, 0.8333, 0.1173], ["Ga", 0.0, 0.0, 0.1173], ["Ga", 0.1667, 0.3333, 0.1173], ["Ga", 0.3333, 0.6667, 0.1173], ["Ga", 0.3333, 0.1667, 0.1173], ["Ga", 0.5, 0.5, 0.1173], ["Ga", 0.6667, 0.8333, 0.1173], ["Ga", 0.5, 0.0, 0.1173], ["Ga", 0.6667, 0.3333, 0.1173], ["Ga", 0.8333, 0.6667, 0.1173], ["Ga", 0.8333, 0.1667, 0.1173], ["N", 0.1667, 0.6667, 0.1317], ["N", 0.3333, 1.0, 0.1317], ["N", 0.1667, 0.1667, 0.1317], ["N", 0.3333, 0.5, 0.1317], ["N", 0.5, 0.8333, 0.1317], ["N", 0.5, 0.3333, 0.1317], ["N", 0.6667, 0.6667, 0.1317], ["N", 0.8333, 1.0, 0.1317], ["N", 0.6667, 0.1667, 0.1317], ["N", 0.8333, 0.5, 0.1317], ["N", 0.0, 0.8333, 0.1317], ["N", 1.0, 0.3333, 0.1317], ["Ga", 0.1667, 0.6667, 0.1759], ["Ga", 0.3333, 1.0, 0.1759], ["Ga", 0.1667, 0.1667, 0.1759], ["Ga", 0.3333, 0.5, 0.1759], ["Ga", 0.5, 0.8333, 0.1759], ["Ga", 0.5, 0.3333, 0.1759], ["Ga", 0.6667, 0.6667, 0.1759], ["Ga", 0.8333, 1.0, 0.1759], ["Ga", 0.6667, 0.1667, 0.1759], ["Ga", 0.8333, 0.5, 0.1759], ["Ga", 0.0, 0.8333, 0.1759], ["Ga", 1.0, 0.3333, 0.1759], ["N", 0.0, 0.5, 0.1903], ["N", 0.1667, 0.8333, 0.1903], ["N", 0.0, 0.0, 0.1903], ["N", 0.1667, 0.3333, 0.1903], ["N", 0.3333, 0.6667, 0.1903], ["N", 0.3333, 0.1667, 0.1903], ["N", 0.5, 0.5, 0.1903], ["N", 0.6667, 0.8333, 0.1903], ["N", 0.5, 0.0, 0.1903], ["N", 0.6667, 0.3333, 0.1903], ["N", 0.8333, 0.6667, 0.1903], ["N", 0.8333, 0.1667, 0.1903], ["Ga", 0.0, 0.5, 0.2345], ["Ga", 0.1667, 0.8333, 0.2345], ["Ga", 0.0, 0.0, 0.2345], ["Ga", 0.1667, 0.3333, 0.2345], ["Ga", 0.3333, 0.6667, 0.2345], ["Ga", 0.3333, 0.1667, 0.2345], ["Ga", 0.5, 0.5, 0.2345], ["Ga", 0.6667, 0.8333, 0.2345], ["Ga", 0.5, 0.0, 0.2345], ["Ga", 0.6667, 0.3333, 0.2345], ["Ga", 0.8333, 0.6667, 0.2345], ["Ga", 0.8333, 0.1667, 0.2345], ["N", 0.1667, 0.6667, 0.249], ["N", 0.3333, 1.0, 0.249], ["N", 0.1667, 0.1667, 0.249], ["N", 0.3333, 0.5, 0.249], ["N", 0.5, 0.8333, 0.249], ["N", 0.5, 0.3333, 0.249], ["N", 0.6667, 0.6667, 0.249], ["N", 0.8333, 1.0, 0.249], ["N", 0.6667, 0.1667, 0.249], ["N", 0.8333, 0.5, 0.249], ["N", 0.0, 0.8333, 0.249], ["N", 1.0, 0.3333, 0.249], ["H", 0.3333, 1.0, 0.272], ["H", 0.1667, 0.1667, 0.272], ["H", 0.3333, 0.5, 0.272], ["H", 0.5, 0.8333, 0.272], ["H", 0.6667, 0.6667, 0.272], ["H", 0.6667, 0.1667, 0.272], ["H", 0.8333, 0.5, 0.272], ["H", 0.0, 0.8333, 0.272], ["H", 1.0, 0.3333, 0.272], ["O", 0.3009, 0.6325, 0.6775], ["O", 0.4761, 0.7067, 0.7822], ["O", 0.6622, 0.0746, 0.8341], ["Hf", 0.2689, 0.3886, 0.8271], ["O", 0.9127, 0.1559, 0.8494], ["Hf", 0.9708, 0.6477, 0.8762], ["O", 0.6756, 0.3189, 0.9584], ["O", 0.992, 0.8261, 0.8562], ["Hf", 0.1501, 0.9665, 0.9337], ["O", 0.1197, 0.0497, 0.8962], ["O", 0.5006, 0.9949, 0.9566], ["O", 0.6035, 0.9096, 0.8993], ["Hf", 0.8564, 0.366, 0.9265], ["O", 0.7916, 0.4673, 0.8983], ["Hf", 0.6611, 0.4754, 0.7042], ["O", 0.0846, 0.3482, 0.8053], ["Hf", 0.6155, 0.4506, 0.8785], ["O", 0.9253, 0.2652, 0.9016], ["Hf", 0.8293, 0.7327, 0.8187], ["O", 0.7936, 0.4509, 0.7308], ["Hf", 0.3561, 0.2479, 0.7623], ["O", 0.2081, 0.3002, 0.9016], ["O", 0.1682, 0.1977, 0.8448], ["O", 0.0369, 0.7838, 0.711], ["O", 0.2211, 0.8367, 0.6723], ["O", 0.6361, 0.812, 0.9605], ["O", 0.5268, 0.2502, 0.8603], ["Hf", 0.8658, 0.5002, 0.7796], ["O", 0.6893, 0.6529, 0.7263], ["O", 0.3408, 0.0354, 0.905], ["O", 0.6661, 0.1857, 0.9078], ["O", 0.2781, 0.1253, 0.6737], ["O", 0.2328, 0.5651, 0.7697], ["O", 0.454, 0.3076, 0.9127], ["Hf", 0.1049, 0.3596, 0.7588], ["Hf", 0.9791, 0.013, 0.8575], ["Hf", 0.0245, 0.1823, 0.9257], ["O", 0.4185, 0.6094, 0.7357], ["O", 0.3261, 0.1234, 0.9589], ["O", 0.5095, 0.4049, 0.7376], ["Hf", 0.2293, 0.9813, 0.705], ["O", 0.1555, 0.827, 0.9633], ["Hf", 0.4814, 0.0955, 0.8309], ["O", 0.7166, 0.776, 0.7887], ["O", 0.2375, 0.3272, 0.7266], ["O", 0.2987, 0.846, 0.7279], ["Hf", 0.5796, 0.5932, 0.766], ["Hf", 0.3426, 0.4906, 0.698], ["O", 0.5142, 0.5088, 0.961], ["Hf", 0.6263, 0.8759, 0.8111], ["O", 0.3824, 0.1149, 0.733], ["Hf", 0.9969, 0.9961, 0.7675], ["O", 0.3548, 0.9017, 0.8079], ["O", 0.892, 0.3186, 0.766], ["Hf", 0.3104, 0.1973, 0.8749], ["B", 0.3591, 0.9325, 0.8921], ["O", 0.9061, 0.2112, 0.6739], ["O", 0.9768, 0.6748, 0.8072], ["Hf", 0.5136, 0.173, 0.9349], ["Hf", 0.8149, 0.8181, 0.6996], ["O", 0.2374, 0.5144, 0.8507], ["Hf", 0.3862, 0.975, 0.7642], ["Hf", 0.7577, 0.076, 0.7472], ["O", 0.4925, 0.7588, 0.8408], ["Hf", 0.8704, 0.3413, 0.7046], ["O", 0.8177, 0.9411, 0.7338], ["Hf", 0.7494, 0.085, 0.8816], ["O", 0.7961, 0.6463, 0.675], ["O", 0.4599, 0.1729, 0.7897], ["O", 0.884, 0.0222, 0.898], ["O", 0.0355, 0.644, 0.7495], ["O", 0.1021, 0.0441, 0.725], ["O", 0.6761, 0.8282, 0.6752], ["O", 0.0893, 0.4637, 0.7191], ["O", 0.4041, 0.4251, 0.7899], ["O", 0.8885, 0.2068, 0.9566], ["B", 0.368, 0.6331, 0.7629], ["O", 0.6984, 0.348, 0.6759], ["O", 0.6129, 0.5734, 0.9144], ["O", 0.9876, 0.507, 0.9605], ["O", 0.5822, 0.9858, 0.7728], ["O", 0.7643, 0.595, 0.8533], ["O", 0.1939, 0.3385, 0.6704], ["O", 0.4965, 0.484, 0.6758], ["O", 0.0285, 0.0261, 0.9561], ["O", 0.3163, 0.8113, 0.9088], ["O", 0.9918, 0.5269, 0.6748], ["O", 0.931, 0.7911, 0.7565], ["Hf", 0.4993, 0.8166, 0.9348], ["O", 0.9645, 0.2036, 0.7294], ["Hf", 0.8794, 0.2389, 0.8132], ["Hf", 0.143, 0.6682, 0.9371], ["O", 0.1587, 0.721, 0.8541], ["O", 0.0046, 0.9396, 0.8107], ["O", 0.9756, 0.9852, 0.6733], ["O", 0.1945, 0.9549, 0.7756], ["O", 0.2024, 0.3488, 0.9563], ["Hf", 0.1544, 0.8645, 0.8196], ["B", 0.6441, 0.5804, 0.9449], ["B", 0.0015, 0.7422, 0.741], ["O", 0.0498, 0.7712, 0.9129], ["O", 0.703, 0.1636, 0.7169], ["O", 0.1573, 0.1971, 0.7752], ["O", 0.3116, 0.6792, 0.9605], ["O", 0.3877, 0.6238, 0.9075], ["O", 0.0465, 0.5386, 0.9033], ["Hf", 0.0678, 0.1733, 0.6965], ["O", 0.7776, 0.8771, 0.8412], ["O", 0.8568, 0.069, 0.7872], ["O", 0.7702, 0.633, 0.9581], ["O", 0.4208, 0.4105, 0.8603], ["Hf", 0.3338, 0.6992, 0.8671], ["Hf", 0.3675, 0.4453, 0.924], ["Hf", 0.1487, 0.664, 0.705], ["O", 0.2795, 0.0464, 0.8432], ["O", 0.8269, 0.3846, 0.8171], ["O", 0.7141, 0.5451, 0.788], ["O", 0.4227, 0.9426, 0.8662]]}, "definitions": "The barrier for holes is the channel's valence edge less the insulator's, and that for electrons is the insulator's conduction edge less the channel's. By our own rule, the glass's valence edge passes over one filled level for every 20 anions, which in oxides usually puts it 0.2 to 0.7 eV under the highest, and with nitrogen can put it further. Its conduction edge passes over up to as many empty levels that are spread over fewer than ten atoms.", "run_times": ["r²SCAN and HSE06 on the channel's crystal (4 atoms): 11 s on 16 vCPUs (Intel Xeon).", "melt, quench and vibrations of the glass with PET-MAD, 6 runs (103 atoms): 1,745 to 2,161 s each on 4 vCPUs (AMD EPYC).", "r²SCAN relaxation of the glass in the DFT code, 6 runs (103 atoms): 133 to 695 s each on 16 vCPUs (AMD EPYC, Intel Xeon).", "levels of the glass in the DFT code, once with HSE06 and twice with dielectric-dependent PBE0, 6 runs (103 atoms): 471 to 980 s each on 16 vCPUs (AMD EPYC).", "melt and quench of the insulator on the channel with PET-MAD, 10 runs (286 atoms): 1,378 to 2,727 s each on 16 vCPUs (AMD EPYC, Intel Xeon).", "r²SCAN relaxation of the stack in the DFT code, 10 runs (376 atoms): 336 to 963 s each on 16 vCPUs (AMD EPYC, Intel Xeon)."]}